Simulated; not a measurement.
{"title": "A matched pair for the selective deposition of Ru: Ru(acac)₃, with no inhibitor, on W(110) and on Si₃N₄", "precursor": "Ru(acac)₃ [tris(acetylacetonato)ruthenium]", "co-reactant": "H₂ [hydrogen]", "series": ["Selective deposition: Ru(acac)₃ [tris(acetylacetonato)ruthenium], with no inhibitor, on two surfaces. The first is each member in turn, and the second is amorphous Si₃N₄ with 4.3 NH₂ and 4.3 NH per nm²", "Selective deposition: each precursor, with no inhibitor, on two surfaces. The first is bare W(110), and the second is amorphous Si₃N₄ with 4.3 NH₂ and 4.3 NH per nm²"], "method": "Plane-wave PAW DFT, on periodic slabs. Learned potentials quenched any glass and proposed the poses and paths, and r²SCAN+rVV10 refined the lowest, so it gives the structures, bond lengths and charges. The other functionals' energies are single points on those structures, with hybrids only where the slab has a gap. A lower pose or path may exist, and only a few sorts of first reaction were searched.", "known_errors": "Such calculations failed our test of whether they predict a measured selectivity. A kinetic rule, which we fixed beforehand, turned their energies into a call of growth on one surface, on the other, or with no selectivity. It was right for 22 of 50 published cases (44%), where always saying “no selectivity” is right for 25. Of the 25 selective cases it got 6 and had 3 backwards, and it called 9 of the other 25 selective. Where all the functionals agreed it was right for 19 of 38. On 24 further cases it got 11, as does that same guess. This tests the slabs, the energies and that rule together, and says nothing of any one energy's accuracy. The simpler comparisons of rates that are given here weren't tested themselves, and neither they nor the methods' agreement should be read as a forecast of whether or where a film grows. Each surface is one small, ideal patch, which is taken to stay as it is. A rate is that of the most reactive site that was found, however scarce, so a face with few such sites can seem as reactive as one with many. Steps, grain boundaries, dirt, later reactions, the precursor's decomposition in the gas and the growth of nuclei are left out, so a ratio of first steps' rates isn't a film's selectivity. This method's transition states missed our check against measurements: r²SCAN+rVV10 put 18 of 19, mostly of small molecules on silicon and metals, lower against the gas than experiments do, and was off by 0.38 eV on average (76% of their mean size, or 3.7 decades in a rate at 250 °C), and rev-vdW-DF2 by 0.30 eV (59%). A second check judged r²SCAN+rVV10's mean errors by pass marks that we fixed beforehand. Its measurements are mostly of small molecules, and its desorptions mostly of weakly bound ones, near 200 K. The 55 free-energy barriers to desorption from metals were 22% off, mostly too high, which passes, but is no better than guessing one value for all (rev-vdW-DF2 was 30% off, mostly too low, and misses). Without Au and Ag r²SCAN+rVV10's error is 32%, which would miss. The 31 on bare oxides and graphite were 18% off, which passes (rev-vdW-DF2 was 29% off, and misses). The 20 prefactors of desorption were 1.5 decades off, mostly too high, which only just passes, but is no better than guessing one value for all. The 16 free-energy barriers to a first reaction on metals were 26% off, mostly too low, which misses (rev-vdW-DF2 was 26% off, mostly too low, and misses). The 14 free-energy barriers to a layer's decomposition on metals were 51% off, mostly too high, which misses, and is no better than guessing one value for all (rev-vdW-DF2 was 50% off, and misses). The worst was four times too high, in a perfect layer that left its fragments no free site, and 3 more layers gave no value. The 10 chances that a precursor reacts at a collision were 4.2 decades off, too high in 8, which misses, and is no better than guessing one value for all (rev-vdW-DF2 was 4.0 decades off, too high in 8, and misses). About half of those references are our estimates from the dose that saturates a face, whereas the calculation is for its best site. The 12 chances that H₂ or CH₄ reacts at a collision with a metal were 1.6 decades off, too high in 12, which passes (rev-vdW-DF2 was 1.0 decades off, too high in 10, and passes). The 43 full layers' densities were 27% off, which misses. On metals the outcome was right for 42 of 43 molecules that react on heating, and 18 of 27 that leave whole, which misses. Another 5 of its slowest cases hadn't ended. No rate was checked for a precursor of Mo, Ru or Hf, on a native oxide, or for any precursor on a layer. The Si₃N₄ slab isn't in its lowest form. The values here count from the slab as it was prepared, unless they say otherwise.", "definitions": "Energies are electronic ones, in eV, with no zero-point term. A binding energy, a top and a reaction energy count from the surface and the molecule apart, and are negative where they lie lower. A reaction's top is its highest saddle, or what stands in for one, and its products may lie higher still. Its barrier is that top above the whole molecule's bound state, as it's given. No barrier was searched between that state and the gas or a path's start, so the desorption barrier is taken as the binding's size. A reaction's values are those of the site where its path was followed, and its product may lie lower at another. A table of the fastest reaction's rates takes each method's own fastest at each temperature. A star marks what is bound to the surface, and ·H a molecule or ligand that has taken up a hydrogen.", "rates": {"about": "Rates are by transition-state theory, from each named method's energies on r²SCAN+rVV10's structures, with a value for each temperature. The spread is the range of the methods' logarithms. rev-vdW-DF2 and optB88-vdW are close kin, so their agreement shows little. Gases are ideal, with their translation, rigid rotation, symmetry number and spin. Calculated vibrations are r²SCAN+rVV10's harmonic ones, of the whole molecule and of the surface's light atoms that it engages. A small imaginary one counts as real, and any under 50 cm⁻¹ is raised to that. Every site is taken to cover 0.2 nm², to match the calculated one, to ignore its neighbours and to trap each molecule that strikes it while it's empty. Desorption follows from that by detailed balance. “At once” marks a constant over kT/h, about 10¹³ s⁻¹, where this theory fails and no spread is given. A reaction's rate is how fast an unreacted site is converted for good, if that were its only reaction. A product can fall back until its by-product leaves, or until a further step uses it up, which is assumed to take a second. Only the time that a site spends unreacted is counted, so a rate can exceed that step's. An H atom that splits off an arriving molecule on a metal is assumed not to return. The rate includes the wait for a molecule, so it can't exceed the collisions, and methods that all reach that limit may still differ on the barrier. Tunnelling, other conformers and a weakly bound molecule's free gliding are left out, so the spread isn't the whole error. These are single steps on an ideal face, and not rates of growth.", "celsius": [150, 250, 350], "pressures_Pa": {"precursor": 10, "co-reactant": 100}}, "surfaces": {"W(110)": {"is": "bare W(110)", "work_function_eV": {"r²SCAN+rVV10": 4.99}}, "Si₃N₄": {"is": "amorphous Si₃N₄ with 4.3 NH₂ and 4.3 NH per nm²", "note": "This is one patch of 1.2 nm² of one glass, whose sites differ from each other and from other patches'. Its top has tetrahedra that share an edge, which may be unusually reactive.", "slab's_band_edges_from_the_vacuum_eV": {"r²SCAN+rVV10": {"highest_filled": -4.53, "lowest_empty": -0.76}, "HSE06-D3(BJ)": {"highest_filled": -5.15, "lowest_empty": -0.75}}}}, "precursor_on_the_clean_surfaces": {"Si₃N₄": {"cell": "2.33 nm², 210 atoms before the gas, 1×1 k-points and 540 eV", "doubts": ["Some of these results are doubtful; see the notes after them."], "whole_molecule": {"held_by": "1 hydrogen bond between its O and the face's H", "shortest_distances_Å": {"its O to the face's H": 2.14}, "bader_charge_of_the_bound_molecule_e": -0.03, "binding_energy_eV": {"r²SCAN+rVV10": -1.18, "rev-vdW-DF2": -0.99, "optB88-vdW": -1.36, "HSE06-D3(BJ)": -1.31, "spread": "0.37 eV (31%)"}, "vibrations": "calculated", "desorption": {"log10_prefactor_per_second_at_250_C": 20.3, "log10_rate_constant_per_second": {"r²SCAN+rVV10": [7.5, 10.0, 11.6], "rev-vdW-DF2": [9.8, 11.8, "at once"], "optB88-vdW": [5.4, 8.3, 10.2], "HSE06-D3(BJ)": [5.9, 8.7, 10.5], "spread": [4.4, 3.5, null]}}}, "fastest_reaction_by_r²SCAN+rVV10_at_250_C": {"equation": "N–H* + Ru(acac)₃ → N–Ru(acac)₂* + Hacac", "sort": "exchange of its acac with the face's N–H", "lengths_at_its_top_Å": {"N–H, parting": 1.03, "H–O, forming": 1.74, "Ru–N, forming": 2.65}, "reaction_energy_with_the_by_product_in_the_gas_eV": {"r²SCAN+rVV10": 0.85, "rev-vdW-DF2": 0.79, "optB88-vdW": 0.59, "HSE06-D3(BJ)": 0.57, "spread": "0.28 eV (33%)"}, "the_same_with_the_product_settled_to_a_lower_form_which_the_rates_do_not_use_eV": {"r²SCAN+rVV10": 0.0, "rev-vdW-DF2": -0.03, "optB88-vdW": -0.18, "HSE06-D3(BJ)": -0.25, "spread": "0.25 eV"}, "desorption_barrier_of_the_by_product_eV": {"r²SCAN+rVV10": 1.43, "rev-vdW-DF2": 1.29, "optB88-vdW": 1.54, "HSE06-D3(BJ)": 1.27, "spread": "0.27 eV (19%)"}, "vibrations": "calculated", "log10_prefactor_per_second_at_250_C": 12.7}, "notes_on_the_results": {"doubts": ["D3's coefficients for Ru switch near these structures, by a step of about 0.13 eV for each such atom, so HSE06-D3(BJ)'s values are less sure."]}}}, "co_reactant_on_the_clean_surface": {"W(110)": {"cell": "1.13 nm², 64 atoms before the gas, 3×3 k-points and 510 eV", "doubts": ["Some of these results are doubtful; see the notes after them."], "whole_molecule": {"held_by": "2 bonds between its H and the face's W", "shortest_distances_Å": {"its H to the face's W": 1.87}, "its_most_stretched_bond": "H–H, by 21%", "bader_charge_of_the_bound_molecule_e": -0.18, "binding_energy_eV": {"r²SCAN+rVV10": -0.57, "rev-vdW-DF2": -0.42, "optB88-vdW": -0.35, "spread": "0.22 eV (39%)"}, "vibrations": "calculated", "desorption": {"log10_prefactor_per_second_at_250_C": 14.7, "log10_rate_constant_per_second": {"r²SCAN+rVV10": [8.5, 9.7, 10.5], "rev-vdW-DF2": [10.3, 11.1, 11.7], "optB88-vdW": [11.1, 11.8, 12.3], "spread": [2.6, 2.1, 1.8]}}}, "fastest_reaction_by_r²SCAN+rVV10_at_250_C": {"equation": "H₂ → H* + H*", "sort": "scission of its H–H bond", "lengths_at_its_top_Å": {"H–H, parting": 1.04}, "bader_charge_of_the_gas's_atoms_at_its_end_e": -0.98, "barrier_eV": {"r²SCAN+rVV10": 0.03, "rev-vdW-DF2": 0.04, "optB88-vdW": 0.05, "spread": "0.02 eV"}, "top_eV": {"r²SCAN+rVV10": -0.55, "rev-vdW-DF2": -0.38, "optB88-vdW": -0.3, "spread": "0.25 eV (45%)"}, "reaction_energy_eV": {"r²SCAN+rVV10": -1.77, "rev-vdW-DF2": -1.44, "optB88-vdW": -1.34, "spread": "0.43 eV (24%)"}, "vibrations": "calculated"}, "log10_rate_of_the_fastest_reaction_per_site_per_second": {"r²SCAN+rVV10": [6.3, 6.2, 6.2], "rev-vdW-DF2": [6.3, 6.2, 6.1], "optB88-vdW": [6.2, 6.2, 6.1], "spread": [0.1, 0.0, 0.1]}, "notes_on_the_results": {"doubts": ["The bound molecule has a bond far longer than in the gas (H–H, by 21%), so it's only loosely called whole."]}}}, "co_reactant_on_what_the_precursor_leaves_at_250_C": {"Si₃N₄": {"the_fragment": "It's the product of N–H* + Ru(acac)₃ → N–Ru(acac)₂* + Hacac. The fragment is taken as given. By r²SCAN+rVV10 at 250 °C and 10 Pa it forms at 10^-8.9 s⁻¹ for each site. An atom that is called the face's may be the fragment's.", "cell": "2.33 nm², 238 atoms before the gas, 1×1 k-points and 540 eV", "doubts": ["Some of these results are doubtful; see the notes after them."], "whole_molecule": {"held_by": "no bond or hydrogen bond, going by distances", "shortest_distances_Å": {"its H to the face's C": 2.79}, "bader_charge_of_the_bound_molecule_e": 0.0, "binding_energy_eV": {"r²SCAN+rVV10": -0.1, "rev-vdW-DF2": -0.08, "optB88-vdW": -0.11, "HSE06-D3(BJ)": -0.1, "spread": "0.03 eV (30%)"}, "vibrations": "calculated", "desorption": {"log10_prefactor_per_second_at_250_C": 12.8, "log10_rate_constant_per_second": {"r²SCAN+rVV10": [12.7, 12.8, 12.8], "rev-vdW-DF2": [12.9, 12.9, 12.8], "optB88-vdW": [12.5, 12.6, 12.6], "HSE06-D3(BJ)": [12.6, 12.7, 12.7], "spread": [0.4, 0.3, 0.2]}}}, "fastest_reaction_by_r²SCAN+rVV10_at_250_C": {"equation": "Ru(acac)₂* + H₂ → RuH(acac)* + Hacac", "doubts": ["Its top is the highest structure on the lowest way through all that DFT's search calculated, and may be no true saddle.", "Some of these results are doubtful; see the notes after them."], "sort": "transfer of its hydrogen to the fragment's acac", "lengths_at_its_top_Å": {"H–H, parting": 1.02, "H–O, forming": 1.21, "Ru–H, forming": 1.73}, "barrier_eV": {"r²SCAN+rVV10": 1.21, "rev-vdW-DF2": 1.22, "optB88-vdW": 1.26, "HSE06-D3(BJ)": 1.19, "spread": "0.07 eV (6%)"}, "top_eV": {"r²SCAN+rVV10": 1.11, "rev-vdW-DF2": 1.13, "optB88-vdW": 1.15, "HSE06-D3(BJ)": 1.08, "spread": "0.07 eV (6%)"}, "reaction_energy_with_the_by_product_in_the_gas_eV": {"r²SCAN+rVV10": 1.41, "rev-vdW-DF2": 1.31, "optB88-vdW": 1.58, "HSE06-D3(BJ)": 1.04, "spread": "0.54 eV (38%)"}, "vibrations": "calculated", "log10_prefactor_per_second_at_250_C": 10.1, "notes_on_the_results": {"doubts": ["An approximate top stands in for its transition state, so its rate is rough."]}}, "log10_rate_of_the_fastest_reaction_per_site_per_second": {"r²SCAN+rVV10": [-10.3, -7.7, -6.0], "rev-vdW-DF2": [-10.6, -7.9, -6.1], "optB88-vdW": [-10.9, -8.1, -6.3], "HSE06-D3(BJ)": [-10.0, -7.4, -5.7], "spread": [0.9, 0.7, 0.6]}, "notes_on_the_results": {"doubts": ["D3's coefficients for Ru switch near these structures, by a step of about 0.12 eV for each such atom, so HSE06-D3(BJ)'s values are less sure."]}}}, "comparison": {"about": "These are calculated steps on ideal slabs, and no forecast of whether or where a film grows, even where the methods agree. A rule that we built on such steps called 22 of 50 published cases of selective deposition rightly (44%), where always saying “no selectivity” gets 25. What follows comes from the same states as the rates above. The precursor's uptake is how often an empty site gains it for at least a second. Where the bound molecule stays that long, every collision is assumed to count, less any that a calculated saddle before that state turns back. Otherwise it's the collisions times the chance of its likeliest reaction that leaves its central atom there. It has a range where a product can fall back or carry that atom off, or where the whole molecule, if it ignored its neighbours, would fill most sites but leaves within a second, as the further step that uses that state up takes a second or no time. Where r²SCAN+rVV10 has a by-product leave within that second, its calculated exit is the further step, and gives no range.", "log10_of_the_precursor's_uptake_on_W(110)_over_that_on_Si₃N₄": {"r²SCAN+rVV10": [14.2, 13.0, 12.1], "rev-vdW-DF2": [16.0, 14.4, 13.3], "optB88-vdW": [10.5, 10.0, 9.6], "spread": [5.5, 4.4, 3.7]}, "at_250_C": "By r²SCAN+rVV10, on W(110) the precursor binds by 7.9 eV and stays, and is assumed to be taken up at every collision, which is an upper limit, as any barrier on its way in is left out. On W(110) its bound state already has a bond far longer than in the gas, and so is partly reacted. On Si₃N₄ the precursor is taken up by reacting (N–H* + Ru(acac)₃ → N–Ru(acac)₂* + Hacac), at about 10^-9 s⁻¹. Its calculated uptake is at least tenfold faster on W(110) by all 3 methods."}, "run_times": {"about": "Measured hours of all the calculations that this pair draws on, most of which other records share. A card is a GPU.", "programs": ["dft", "dft", "PET-MAD-S 1.6.0", "simple-dftd3 1.7"], "r²SCAN+rVV10": {"core_hours": 5424.12}, "rev-vdW-DF2": {"core_hours": 146.97}, "optB88-vdW": {"core_hours": 103.15}, "HSE06-D3(BJ)": {"core_hours": 173.87, "card_hours": 0.01}, "ωB97M-V": {"core_hours": 55.15}, "searches, and other runs": {"core_hours": 381.79, "card_hours": 0.14}}}